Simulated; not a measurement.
{"formula": "Na3SbSe4", "space_group": "I-43m", "property": "electric field gradients and quadrupole couplings", "method": {"name": "r²SCAN+rVV10", "program": "dft", "known_error": "In our tests on 74 crystals, 83 quadrupole couplings of various elements lay typically 10% from the measured ones, and within 25% four times in five, though small ones can be far off."}, "notes": ["The gradients are for atoms at rest. Vzz is the tensor's principal value of largest size. A coupling is the size of eQVzz/h, for the isotope's tabulated quadrupole moment Q (Stone, IAEA, INDC(NDS)-0833, 2021).", "Spin–orbit coupling is left out, which can move the gradients at and beside Sb. In our tests it moved some heavy elements' by next to nothing, and Bi's in Bi₂Se₃ by over half.", "The remaining notes are on the crystal's structure and ground state.", "The gap in r²SCAN+rVV10 is typically 20 to 30% too narrow, by our tests."], "values": {"sites": {"Na": {"Vzz_1e21_V_per_m2": -0.55, "asymmetry": 0.0, "Vzz_axis": "along ⟨100⟩", "isotope": "23Na", "quadrupole_coupling_size_MHz": 1.4, "highest_NQR_line_MHz": 0.698}, "Sb": {"Vzz_1e21_V_per_m2": 0.0}, "Se": {"Vzz_1e21_V_per_m2": 45.4, "asymmetry": 0.0}}}, "structure": {"cell": {"a": 7.425}, "sites": [["Na", "6b", 0, 0.5, 0.5], ["Sb", "2a", 0, 0, 0], ["Se", "8c", 0.1936, 0.1936, 0.1936]], "relaxed_in": "r²SCAN+rVV10", "starting_structure": "a measured one from the Crystallography Open Database"}, "ground_state": {"method": "r²SCAN+rVV10", "program": "dft", "energy_above_hull_meV_per_atom": 0, "magnetic_order": "none"}, "notes_on_the_results": {"notes": ["Among the atoms of Na, Vzz lies along 3 different directions."]}, "run_times": {"this_property": ["r²SCAN+rVV10 single point with electric field gradients (8 atoms, 6×6×6 k-mesh): 10 s on 4 vCPUs (AMD EPYC)."]}}